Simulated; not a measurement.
{"formula": "C8H2O4F4·2H2O", "space_group": "P2_1/c", "property": "orbital make-up of the electronic states", "method": {"name": "r²SCAN+rVV10, with Löwdin's projections of the states", "program": "our DFT code", "known_error": "In our tests on 61 crystals, our DFT code and VASP agreed within 0.05 eV on a centre and 1 point on a share nine times in ten, but another choice of orbitals often changes a share by 10 to 60% of itself, and typically moves a centre by 0.1 eV, or by 0.3 for an early metal's d and 0.7 for a metal's p."}, "notes": ["Our DFT code projects the states on free atoms' orbitals, made orthogonal by Löwdin's method, and our own script averages over energy, so counts and shares are approximate.", "A shell's centre is the mean energy of the middle 80% of its filled states, over all its element's atoms, and its marks are the means around their 10% and 90% points. Its count includes its share of the bonds, so a formally empty shell has one too.", "What a shell has below the lowest energy that is counted, as in the 2s bands of N, O and F, is left out, so its count can be short.", "Energies are from the valence-band top, and states are counted down to −12 eV. A shell may have gaps between its marks, so its centre is a mean and needn't be a level. Weight in a distant band can pull a mark far out, and the centre too.", "The shares of the highest filled and the lowest empty state are means over any states that are degenerate with them. Those within 0.3 eV can differ, since a flatter band nearby can outweigh that state.", "The rest of the states lies in shells that aren't named, such as most elements' outer s, or in no orbital, as between the atoms.", "The remaining notes are on the crystal's structure and ground state.", "In a crystal of molecules, the gap in r²SCAN+rVV10 was typically 35 to 45% narrower than by G₀W₀ in our tests."], "caution": "The crystal's structure or ground state is in some doubt; see the notes after the results.", "values": {"filled_shells": {"C 2p": {"electrons_per_atom": 2.2, "centre_eV": -5.65, "lower_mark_eV": -9.6, "upper_mark_eV": -0.7}, "H 1s": {"electrons_per_atom": 0.4, "centre_eV": -7.5, "lower_mark_eV": -9.9, "upper_mark_eV": -4.5}, "O 2p": {"electrons_per_atom": 4.8, "centre_eV": -3.83, "lower_mark_eV": -8.1, "upper_mark_eV": -1.2}, "F 2p": {"electrons_per_atom": 5.2, "centre_eV": -5.94, "lower_mark_eV": -9.2, "upper_mark_eV": -3.1}}, "shares_within_0.3_eV_of_the_valence_band_top_percent": {"C 2p": 71, "F 2p": 26, "O 2p": 1, "the rest": 1}, "shares_within_0.3_eV_of_the_conduction_band_bottom_percent": {"C 2p": 72, "O 2p": 21, "F 2p": 3, "the rest": 4}, "shares_of_the_highest_filled_state_percent": {"C 2p": 71, "F 2p": 27, "the rest": 1}, "shares_of_the_lowest_empty_state_percent": {"C 2p": 72, "O 2p": 22, "F 2p": 3, "the rest": 4}}, "structure": {"cell": {"a": 8.795, "b": 8.168, "c": 6.436, "beta": 100.37}, "sites": [["C", "4e", 0.0317, 0.0631, 0.2012], ["C", "4e", 0.1207, 0.5212, 0.3817], ["C", "4e", 0.1492, 0.0407, 0.0869], ["C", "4e", 0.2484, 0.5352, 0.2586], ["H", "4e", 0.332, 0.6643, 0.0562], ["H", "4e", 0.4584, 0.2174, 0.9612], ["H", "4e", 0.4781, 0.1312, 0.6138], ["O", "4e", 0.2315, 0.6518, 0.1195], ["O", "4e", 0.3582, 0.06, 0.7896], ["O", "4e", 0.4661, 0.7065, 0.963], ["F", "4e", 0.0707, 0.1251, 0.3951], ["F", "4e", 0.2923, 0.0772, 0.1824]], "relaxed_in": "r²SCAN+rVV10", "starting_structure": "a measured one from the Crystallography Open Database"}, "ground_state": {"method": "r²SCAN+rVV10", "program": "our DFT code", "energy_above_hull_meV_per_atom": 213, "magnetic_order": "none"}, "notes_on_the_results": {"notes": ["The remaining notes are on the crystal's structure and ground state.", "The crystal's relaxation moved far from the starting structure.", "Its volume ends 7% smaller and its cell's c ends 12% shorter than in the measured structure from which it began. The calculation leaves out thermal and zero-point expansion."]}, "run_times": {"this_property": ["Our DFT code, r²SCAN+rVV10 single point with density of states (48 atoms, 36 k-points, 441-point k-mesh for the density of states): 41 s on 16 vCPUs (AMD EPYC)."]}}